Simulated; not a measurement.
{"formula": "K2Mn3(HPO3)4", "space_group": "R-3m", "property": "band gap and magnetic moments under pressure", "method": {"name": "r²SCAN+U (U = 1.7 eV on Mn), from cells of slightly less and more volume with the shape and atoms relaxed, at 0 K", "program": "dft", "known_error": "In our tests of r²SCAN on nine mostly stiff crystals without moments, the gap's dE/d ln V was on average 1.0 eV from the measured one and its dE/dP 7 meV per GPa, though a soft crystal's error per GPa can be many times that, and those tests say nothing of a magnet's slopes."}, "notes": ["The remaining notes are on the crystal's structure and ground state.", "In our tests on oxides of divalent Mn or Ni, the gap in r²SCAN with a U was mostly too narrow, by up to 1.8 eV.", "r²SCAN+U can choose the wrong magnetic order, or give one to a crystal that really has none."], "structure": {"cell": {"a": 5.452, "c": 35.162}, "sites": [["K", "6c", 0, 0, 0.1868], ["Mn", "3a", 0, 0, 0], ["Mn", "6c", 0, 0, 0.0847], ["H", "6c", 0, 0, 0.3438], ["H", "6c", 0, 0, 0.4019], ["P", "6c", 0, 0, 0.304], ["P", "6c", 0, 0, 0.4417], ["O", "18h", 0.1547, 0.8453, 0.5455], ["O", "18h", 0.1564, 0.8436, 0.7077]], "relaxed_in": "r²SCAN+U (U = 1.7 eV on Mn)", "starting_structure": "a measured one from the Crystallography Open Database"}, "values": {"gap_slope_with_pressure_meV_per_GPa": -55.0, "gap_slope_with_log_volume_eV": 3.57, "least_direct_gap_slope_with_log_volume_eV": 3.57, "log_moment_slope_with_log_volume": 0.05, "hydrostatic_bulk_modulus_GPa": 64.9}, "ground_state": {"method": "r²SCAN+U", "program": "dft", "energy_above_hull_meV_per_atom": 0, "band_gap_eV": 4.76, "magnetic_order": "antiferromagnetic"}, "notes_on_the_results": {"notes": ["With 2% less and more volume (steps of 0.02 in ln V), and the shape and atoms relaxed, in the same magnetic order, the pressure changes by +1.36 and −1.24 GPa, which is a bulk modulus of 64.9 GPa. Each 1% of volume changes a by 0.16% and c by 0.67%.", "The r²SCAN+U gap changes by −75 meV when squeezed and by +68 meV when stretched, so dE/d ln V is 3.57 eV and dE/dP is −55.0 meV per GPa.", "The gap stays direct, so the least direct gap has nearly the same slope.", "The integral of the spin density's size, which is 0.59 μB per atom, changes by −0.10% when squeezed and by +0.10% when stretched, so d ln m/d ln V is 0.05."]}, "run_times": {"this_property": ["r²SCAN+U relaxation in a fixed cell, 7 runs (50 atoms, 60 k-points, spin-polarised): from 42 s (3 steps) to 89 s (6 steps) on 16 vCPUs (AMD EPYC), summing to 8.0 min.", "r²SCAN+U single point with band energies, 3 runs (50 atoms, 60 k-points, bands at 35 k-points, spin-polarised): 40 to 47 s each on 16 vCPUs (AMD EPYC), summing to 2.2 min.", "Together these used 2.7 vCPU-hours."]}}